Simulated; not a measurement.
{"material": "amorphous SiO₂/largely crystalline HfO₂ with an oxide layer of 50% Ge and 50% Ti", "family": "dipole layers between amorphous silica and largely crystalline hafnia", "design": {"dopant": "Ge", "codopant": "Ti", "share": 50}, "added_cations_1e14_per_cm2": {"Ge": 3.63, "Ti": 3.63}, "method": "Learned potentials made this structure. NEP89 quenched the two films, and PET-MAD relaxed them, and then, with every mass set to 25 u, melted the middle of the stack at 5000 K, held it at 3200 K for 4.5 ps, cooled it to 1400 K in 9 ps and then to 100 K, and relaxed it. r²SCAN at 500 eV (PAW, Γ point, dipole correction) then relaxed it for up to 12 steps, towards 0.12 eV/Å. Atoms tagged 0 stayed where the potentials put them, and those tagged 2 moved as one body. The undoped stacks' and crystalline oxides' values were calculated beforehand in the DFT code, with the same PAW files. A threshold shift is the vacuum step of a blank, which is the same stack with a layer of HfO₂, less this stack's.", "check_against_measurements": "This method missed its check: for six elements, differences between mean shifts were 0.32 V off, where 0.25 was allowed and predicting no change gives 0.44. That supports a large change's direction, and not its size. The other quantities are unchecked. No measured shift was compared for Ge. Measured with Ti alone, in other stacks: about +0.25 V for 1 nm of its oxide (Maeng et al., Applied Physics Letters 96, 082905, 2010).", "limits": "There is no silicon channel, gate metal or fixed charge, and the layer was put at the interface by hand. The potentials have no explicit long-range electrostatics. PET-MAD's energies favour large dipoles more than r²SCAN's do, so it probably exaggerates differences between layers. The slab's free faces can set its gap. The melt's height is fixed by an assumed volume for each oxide, which the added thickness mostly repeats.", "note": "This is one small glass. Its step scatters from glass to glass by 0.6 to 1.2 V, depending on the layer, so only the mean of many is a prediction. A state's shares are as the DFT code divides it among the atoms, and another division would give other shares.", "zero_of_the_shifts": "The blank only adds HfO₂ to HfO₂, which should shift nothing, yet its vacuum step lies 0.26 ± 0.05 V from that of the stack with no layer, for an unknown cause. So the zero of these shifts is unsure by about that much, and those from the blank were mostly more negative than the measured ones. This layer's mean shift is negative from the blank and positive from the stack with no layer, so the calculation doesn't show which way it moves a threshold.", "threshold_shift_of_all_cells_V": {"mean": -0.12, "standard_error": 0.07, "cells": 124, "mean_from_the_stack_with_no_layer": 0.134}, "r2SCAN": {"vacuum_step_hafnia_less_silica_eV": -0.891, "slab_gap_eV": 3.217, "highest_filled_state_shares": {"O": 0.96, "Si": 0.0, "Hf": 0.04, "Ge": 0.0, "Ti": 0.0}, "lowest_empty_state_shares": {"O": 0.19, "Si": 0.0, "Hf": 0.02, "Ge": 0.0, "Ti": 0.78}, "threshold_shift_V": 0.095, "largest_force_left_eV_per_angstrom": 0.065, "dopants": {"Ge": {"effective_coordination_number": 4.18, "oxygen_bond_angstrom": 1.765, "share_of_its_oxygens_on_Si": 0.19, "share_of_its_oxygens_on_Hf": 0.69}, "Ti": {"effective_coordination_number": 4.0, "oxygen_bond_angstrom": 1.835, "share_of_its_oxygens_on_Si": 0.2, "share_of_its_oxygens_on_Hf": 0.67}}, "Si_O_Si_bridges": 43, "oxygens_on_one_Si": 10, "O_O_bonds": 0}, "structure_from_the_learned_potentials": {"cell_angstrom": [10.5, 10.5, 29.0], "elements": "O Si O O Si O O O Si O O O Si Si O O Si O O Si Si Si O O O O O O O Si Si O O Si O Si Si O Si O O O O O O O Si O O Si O Si O Si O Si O O O Si O O O Si O O Si Si O O O O O O Hf O O Hf O Hf O Hf O O Hf O O O O O O Hf O O Hf Hf O O Hf O Hf O O O O O O Hf Hf Hf O Hf O Hf Hf O Hf O O O O Hf O O O Hf Hf O O Hf O O O Hf O O Hf O O O Hf O O O O O O O O Ge O O O O Ti O O Ge O O Ti Ti Ti O O O Ge Ge", "tags": "111010011110011110000000011011011100110100001000111110100110100100001011222122221211212122112121111122112111112221121122112212211222121112221221111111111111111111111111", "positions_angstrom": [[10.166, 8.142, 12.399], [9.396, 9.562, 12.11], [5.95, 6.13, 9.185], [5.727, 4.44, 7.384], [5.807, 4.56, 15.862], [9.86, 3.636, 5.984], [4.069, 10.345, 7.722], [7.26, 7.948, 10.449], [0.846, 1.44, 11.814], [6.888, 3.847, 9.76], [5.462, 7.205, 12.285], [3.89, 1.062, 5.38], [5.192, 7.603, 6.168], [4.957, 0.723, 10.892], [0.977, 4.642, 9.946], [3.203, 5.82, 9.26], [1.6, 6.016, 9.319], [2.062, 2.992, 5.732], [9.553, 6.292, 6.142], [6.739, 4.906, 8.541], [4.602, 10.347, 6.177], [10.162, 10.208, 6.61], [0.714, 2.523, 7.92], [4.682, 3.587, 5.296], [3.867, 2.398, 7.638], [8.107, 9.588, 13.046], [2.249, 1.074, 12.478], [0.279, 1.008, 5.812], [8.964, 2.235, 9.522], [8.386, 8.611, 9.464], [3.622, 2.554, 6.019], [1.185, 7.207, 10.357], [4.859, 1.609, 12.253], [5.771, 8.242, 11.079], [6.201, 0.14, 6.345], [4.479, 6.776, 9.012], [0.94, 7.285, 11.957], [0.802, 1.387, 10.215], [4.22, 1.172, 8.664], [3.482, 0.796, 10.09], [7.399, 4.626, 5.408], [4.439, 8.884, 5.47], [8.222, 4.952, 7.855], [5.248, 6.187, 5.373], [5.67, 1.299, 9.498], [1.017, 6.368, 7.849], [5.783, 4.693, 5.791], [9.318, 7.638, 8.477], [0.655, 5.632, 12.349], [0.152, 4.409, 11.317], [3.407, 9.686, 17.098], [3.498, 1.897, 13.127], [10.27, 0.41, 12.43], [8.778, 4.847, 6.308], [5.597, 9.828, 11.4], [7.301, 9.563, 6.847], [8.658, 9.953, 6.069], [0.564, 3.073, 12.194], [5.848, 3.059, 15.129], [10.303, 7.266, 7.233], [7.587, 2.425, 11.95], [10.142, 0.188, 8.164], [4.367, 7.405, 7.538], [8.088, 3.148, 10.58], [7.586, 9.566, 8.45], [0.325, 8.695, 6.579], [10.347, 1.604, 8.931], [0.586, 2.57, 6.304], [9.086, 4.386, 11.041], [6.732, 8.081, 6.445], [9.23, 9.538, 10.489], [4.536, 7.994, 10.05], [8.899, 9.45, 21.69], [5.4, 6.727, 21.889], [1.901, 8.201, 23.275], [7.227, 5.31, 19.871], [3.642, 1.806, 23.699], [0.147, 0.365, 22.169], [5.393, 4.198, 21.692], [0.147, 5.614, 22.176], [3.64, 1.38, 14.64], [5.402, 8.2, 23.279], [3.63, 5.544, 20.045], [2.522, 2.051, 17.725], [7.148, 0.363, 22.176], [4.121, 2.894, 19.679], [7.146, 1.803, 23.704], [4.19, 8.151, 14.655], [0.15, 9.496, 23.642], [1.898, 6.727, 21.887], [9.56, 6.529, 15.325], [1.73, 4.413, 14.02], [1.897, 1.477, 21.883], [0.258, 1.667, 16.511], [8.894, 2.95, 23.28], [2.126, 2.356, 19.746], [1.415, 4.042, 18.923], [1.264, 6.022, 17.294], [5.312, 1.204, 19.436], [9.49, 4.222, 17.346], [1.894, 2.949, 23.276], [7.153, 9.497, 23.652], [2.539, 3.682, 15.728], [0.083, 4.038, 15.101], [3.65, 7.057, 23.699], [2.319, 6.107, 14.581], [5.257, 9.662, 18.854], [5.314, 4.549, 19.273], [0.97, 3.507, 16.991], [0.05, 7.617, 16.73], [0.146, 1.802, 23.7], [3.648, 5.614, 22.174], [8.899, 6.727, 21.888], [7.515, 9.239, 14.933], [3.976, 2.319, 16.317], [8.897, 1.48, 21.887], [5.149, 8.014, 19.956], [0.996, 0.68, 19.528], [3.652, 9.499, 23.65], [0.151, 7.054, 23.703], [1.311, 8.525, 15.451], [1.849, 6.347, 19.168], [5.405, 9.448, 21.694], [5.398, 1.476, 21.89], [7.209, 0.646, 20.08], [8.901, 8.201, 23.277], [7.147, 5.612, 22.177], [0.12, 5.908, 20.094], [7.008, 7.424, 14.487], [3.647, 0.363, 22.173], [7.138, 4.245, 23.653], [1.904, 9.448, 21.689], [3.138, 8.039, 19.576], [5.394, 2.951, 23.278], [3.495, 0.497, 20.087], [6.616, 2.873, 19.083], [2.28, 9.729, 18.793], [8.888, 4.2, 21.695], [7.152, 7.053, 23.704], [1.894, 4.198, 21.693], [9.12, 4.884, 19.275], [0.14, 4.245, 23.65], [3.643, 4.248, 23.65], [9.243, 9.393, 16.098], [7.148, 5.225, 16.464], [4.872, 4.138, 17.177], [3.168, 3.466, 13.04], [8.249, 1.279, 14.78], [8.106, 4.026, 14.175], [5.19, 9.794, 16.96], [8.245, 1.07, 17.654], [9.457, 2.864, 19.533], [8.962, 6.7, 18.013], [6.588, 8.515, 16.945], [8.951, 4.932, 15.652], [7.127, 8.028, 19.648], [5.87, 10.231, 15.351], [8.114, 1.884, 19.18], [5.081, 5.474, 14.728], [5.403, 6.537, 18.516], [7.296, 2.54, 13.836], [9.295, 0.781, 16.253], [7.178, 7.182, 18.109], [5.223, 1.146, 17.43], [0.897, 8.296, 18.475], [2.22, 7.921, 12.681], [2.494, 7.817, 14.436], [5.406, 7.038, 14.024]]}, "structure_after_r2SCAN": {"cell_angstrom": [10.5, 10.5, 29.0], "elements": "O Si O O Si O O O Si O O O Si Si O O Si O O Si Si Si O O O O O O O Si Si O O Si O Si Si O Si O O O O O O O Si O O Si O Si O Si O Si O O O Si O O O Si O O Si Si O O O O O O Hf O O Hf O Hf O Hf O O Hf O O O O O O Hf O O Hf Hf O O Hf O Hf O O O O O O Hf Hf Hf O Hf O Hf Hf O Hf O O O O Hf O O O Hf Hf O O Hf O O O Hf O O Hf O O O Hf O O O O O O O O Ge O O O O Ti O O Ge O O Ti Ti Ti O O O Ge Ge", "tags": "111010011110011110000000011011011100110100001000111110100110100100001011222122221211212122112121111122112111112221121122112212211222121112221221111111111111111111111111", "positions_angstrom": [[10.274, 8.208, 12.35], [9.549, 9.647, 12.036], [5.955, 6.135, 9.17], [5.727, 4.44, 7.384], [6.243, 4.815, 15.831], [9.86, 3.636, 5.984], [4.069, 10.345, 7.722], [7.345, 7.935, 10.418], [1.003, 1.525, 11.777], [6.943, 3.888, 9.79], [5.648, 7.214, 12.256], [3.89, 1.062, 5.38], [5.192, 7.603, 6.168], [5.051, 0.713, 10.829], [1.033, 4.675, 9.945], [3.224, 5.807, 9.243], [1.628, 6.039, 9.303], [2.062, 2.992, 5.732], [9.553, 6.292, 6.142], [6.739, 4.906, 8.541], [4.602, 10.347, 6.177], [10.162, 10.208, 6.61], [0.714, 2.523, 7.92], [4.682, 3.587, 5.296], [3.867, 2.398, 7.638], [8.261, 9.78, 12.949], [2.41, 1.23, 12.478], [0.279, 1.008, 5.812], [8.999, 2.272, 9.546], [8.437, 8.642, 9.449], [3.622, 2.554, 6.019], [1.252, 7.27, 10.297], [5.013, 1.651, 12.132], [5.86, 8.242, 11.03], [6.201, 0.14, 6.345], [4.479, 6.776, 9.012], [1.072, 7.39, 11.901], [0.87, 1.429, 10.18], [4.22, 1.172, 8.664], [3.538, 0.756, 10.095], [7.399, 4.626, 5.408], [4.439, 8.884, 5.47], [8.222, 4.952, 7.855], [5.248, 6.187, 5.373], [5.702, 1.306, 9.418], [1.017, 6.368, 7.849], [5.783, 4.693, 5.791], [9.318, 7.638, 8.477], [0.832, 5.732, 12.328], [0.254, 4.488, 11.344], [3.87, 9.963, 17.104], [3.716, 2.038, 13.032], [10.479, 0.441, 12.387], [8.778, 4.847, 6.308], [5.706, 9.831, 11.327], [7.301, 9.563, 6.847], [8.658, 9.953, 6.069], [0.681, 3.138, 12.164], [6.267, 3.321, 15.073], [10.303, 7.266, 7.233], [7.753, 2.543, 11.989], [10.142, 0.188, 8.164], [4.367, 7.405, 7.538], [8.187, 3.25, 10.593], [7.586, 9.566, 8.45], [0.325, 8.695, 6.579], [10.347, 1.604, 8.931], [0.586, 2.57, 6.304], [9.187, 4.49, 11.036], [6.732, 8.081, 6.445], [9.316, 9.584, 10.429], [4.575, 7.98, 10.064], [9.513, 9.767, 21.573], [6.014, 7.044, 21.773], [2.514, 8.518, 23.158], [7.8, 5.6, 19.795], [4.256, 2.122, 23.582], [0.76, 0.682, 22.052], [6.007, 4.514, 21.576], [0.76, 5.93, 22.059], [3.96, 1.625, 14.563], [6.016, 8.517, 23.163], [4.223, 5.856, 19.939], [2.987, 2.296, 17.658], [7.762, 0.68, 22.06], [4.685, 3.194, 19.597], [7.759, 2.12, 23.587], [4.521, 8.452, 14.468], [0.764, 9.813, 23.526], [2.512, 7.043, 21.77], [10.027, 6.773, 15.26], [2.135, 4.637, 13.936], [2.51, 1.794, 21.766], [0.782, 1.873, 16.35], [9.508, 3.266, 23.163], [2.691, 2.674, 19.673], [1.969, 4.339, 18.804], [1.798, 6.331, 17.169], [5.888, 1.509, 19.337], [9.991, 4.495, 17.271], [2.508, 3.266, 23.16], [7.767, 9.813, 23.536], [2.995, 3.952, 15.639], [0.528, 4.266, 15.038], [4.263, 7.374, 23.582], [2.775, 6.346, 14.347], [5.825, 9.966, 18.785], [5.885, 4.834, 19.186], [1.435, 3.724, 16.914], [0.545, 7.884, 16.655], [0.76, 2.119, 23.583], [4.261, 5.93, 22.057], [9.512, 7.044, 21.772], [7.881, 9.509, 14.887], [4.404, 2.561, 16.22], [9.51, 1.797, 21.77], [5.719, 8.301, 19.857], [1.502, 0.983, 19.569], [4.266, 9.816, 23.534], [0.765, 7.371, 23.587], [1.738, 8.779, 15.323], [2.425, 6.64, 19.03], [6.019, 9.764, 21.577], [6.012, 1.793, 21.773], [7.799, 0.954, 19.97], [9.514, 8.517, 23.16], [7.761, 5.929, 22.061], [0.718, 6.208, 19.982], [7.331, 7.698, 14.426], [4.261, 0.68, 22.056], [7.751, 4.562, 23.537], [2.518, 9.765, 21.573], [3.703, 8.331, 19.487], [6.008, 3.268, 23.162], [4.062, 0.814, 19.973], [7.191, 3.168, 18.932], [2.761, 10.014, 18.812], [9.502, 4.516, 21.579], [7.765, 7.37, 23.588], [2.508, 4.515, 21.576], [9.69, 5.189, 19.207], [0.753, 4.562, 23.533], [4.256, 4.565, 23.534], [9.682, 9.601, 15.999], [7.617, 5.452, 16.379], [5.329, 4.382, 17.138], [3.427, 3.612, 12.862], [8.655, 1.416, 14.73], [8.58, 4.199, 14.122], [5.635, 10.097, 16.916], [8.794, 1.333, 17.548], [10.034, 3.158, 19.409], [9.496, 6.956, 17.928], [7.064, 8.821, 16.869], [9.419, 5.175, 15.588], [7.697, 8.324, 19.526], [6.232, 10.494, 15.276], [8.691, 2.181, 19.054], [5.454, 5.735, 14.763], [5.973, 6.826, 18.415], [7.706, 2.74, 13.856], [9.808, 0.979, 16.134], [7.722, 7.482, 17.993], [5.705, 1.447, 17.34], [1.415, 8.571, 18.396], [2.36, 8.126, 12.52], [2.839, 8.068, 14.233], [5.736, 7.268, 13.99]]}, "run_times": ["melt and quench of 2 cells with the learned potential PET-MAD, 64 runs (168 atoms): 2,103 to 5,665 s each on 4 vCPUs (AMD EPYC, Intel Xeon).", "r²SCAN relaxation, 126 runs (168 atoms): 106 to 608 s each on 16 vCPUs (AMD EPYC, Intel Xeon).", "HSE06 single point, 4 runs (168 atoms): 455 to 755 s each on 16 vCPUs (AMD EPYC)."]}